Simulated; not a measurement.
{"formula": "Ag2GaAlSe4", "space_group": "I-4", "property": "point defect", "of": {"defect": "N on Se's site"}, "method": {"name": "DD-RSH-CAM supercell at one k-point, with the atoms held where r²SCAN+rVV10 left them after a search in PBEsol, and corrected for its size", "program": "VASP 6.6.1, with our DFT code for the band gap and the permittivities, and pydefect 0.10.1 for the correction", "known_error": "Four deep acceptors' levels were 0.4 to 1.2 eV deeper than measured."}, "notes": ["Charges from +1 to −1 were calculated, in a supercell of 48 atoms whose images lie 10.9 Å apart. There, at one mean-value k-point, away from Γ, VASP relaxed eight defect structures with PBEsol, and then, with r²SCAN+rVV10, the best at each charge that the defect held. A relaxation stops, often at its first step in the second functional, once it is predicted to gain under 4 meV more in the first or 8 meV in the second, and that gain is counted. One that runs out of steps may have up to 50 meV left. The size correction (after Kumagai and Oba) uses a static permittivity of 9.2 to 9.4 by axis.", "Only the nearest neighbours are listed, so longer bonds may be left out.", "The remaining notes are on the crystal's structure and ground state.", "r²SCAN+rVV10 puts Cu's and Ag's filled d levels too high, so such a compound's gap is typically 0.6 to 1.1 eV too narrow, and can close."], "caution": "Some of these results are doubtful; see the notes after them.", "values": {"host_band_gap_eV": 2.41, "stable_charges": [0, -1], "transition_levels": [{"charges": "0/-1", "above_valence_band_eV": 0.43, "below_conduction_band_eV": 1.98}]}, "structure": {"cell": {"a": 5.985, "c": 10.886}, "sites": [["Ag", "2a", 0, 0, 0], ["Ag", "2c", 0, 0.5, 0.25], ["Ga", "2b", 0, 0, 0.5], ["Al", "2d", 0, 0.5, 0.75], ["Se", "8g", 0.2163, 0.2509, 0.6259]], "relaxed_in": "r²SCAN+rVV10", "starting_structure": "a calculated one from the Open Quantum Materials Database"}, "ground_state": {"method": "r²SCAN+rVV10", "program": "our DFT code", "energy_above_hull_meV_per_atom": 1, "magnetic_order": "none"}, "notes_on_the_results": {"notes": ["VASP then ran DD-RSH-CAM on three of the defect's structures and on the perfect cell, with the atoms held. Those are the states that were stable in r²SCAN or might become so, and the hybrid hasn't tested any other charge. The valence-band top is the perfect cell's highest level, moved by r²SCAN's step from its k-point to the true top, and the gap of 2.4 eV is DD-RSH-CAM's by our DFT code. DD-RSH-CAM's share of exact exchange falls from 100% at short range to 15% at long range, which is the inverse of the crystal's electronic permittivity, and is half way between at 0.4 Å.", "As the Fermi level rises through the gap, the defect's charge goes from 0 to −1. (0/−1) lies 0.43 eV above the valence-band top and 1.98 eV below the conduction-band bottom. No positive state was found to be stable in the gap (though the crossing (+1/0) lies only 0.30 eV inside the valence band).", "Counting from the valence-band top, the study from r²SCAN+rVV10's energies, in HSE06's gap of 1.9 eV, has (0/−1) at 0.39 eV. That puts (0/−1) 1.49 eV below HSE06's conduction-band bottom. Not all of that study's levels are settled.", "At a charge of −1, it has 1 Al at 1.81 Å, 1 Ga at 1.87 Å and 2 Ag at 2.26 Å, where Se had 1 Al at 2.39 Å, 1 Ga at 2.41 Å and 2 Ag at 2.64 Å, and lies 0.3 Å off the site. At a charge of 0, with one unpaired electron and 50% of the atoms' spin on one N, it has 1 Al at 1.82 Å, 1 Ga at 1.89 Å and 2 Ag at 2.24 Å, where Se had 1 Al at 2.39 Å, 1 Ga at 2.41 Å and 2 Ag at 2.64 Å, and lies 0.3 Å off the site.", "At a charge of 0, DD-RSH-CAM leaves a force of 1.2 eV/Å, net of any in the perfect cell, on an atom, so that state might gain up to some tenths of an eV by relaxing."]}, "run_times": {"this_property": ["Our DFT code, r²SCAN DFPT permittivity and Born charges with their ground state (8 atoms, 128 k-points, further k-points of its own for the field's response): 2.1 min on 4 vCPUs (Intel Xeon 6975P-C).", "Our DFT code, RPA@r²SCAN dielectric matrix at one q-point with its ground state (8 atoms, 4 k-points, 813 empty bands, 150 eV screening cutoff): 12 s on 16 vCPUs (AMD EPYC).", "Our DFT code, DD-RSH-CAM single point (8 atoms, 75 k-points): 53 s on 16 vCPUs (AMD EPYC).", "Our DFT code, DD-RSH-CAM's screened stand-in single point with band energies (8 atoms, 75 k-points, bands at 2 k-points): 81 s on 16 vCPUs (AMD EPYC).", "Our DFT code, r²SCAN single point, 2 runs (8 atoms): 8 s (4×4×4 k-mesh) and 15 s (200 k-points) on 4 vCPUs (AMD EPYC).", "Our DFT code, r²SCAN single point with band energies, 3 runs (8 atoms): from 9 s (4×4×4 k-mesh, bands at 3 k-points) to 21 s (4×4×4 k-mesh, bands at 62 k-points) on 4 vCPUs (AMD EPYC), summing to 40 s.", "Our DFT code, HSE06 single point with band energies (8 atoms, 75 k-points, bands at 2 k-points): 57 s on 16 vCPUs (AMD EPYC).", "Our DFT code, r²SCAN DFPT Γ-point phonons, permittivity and Born charges with their ground state (8 atoms, 128 k-points, further k-points of its own for the field's response): 78 s on 16 vCPUs (AMD EPYC).", "pydefect, finite-size charge corrections, 15 runs: 2 to 3 s each on 4 vCPUs, summing to 34 s.", "Its runs, timed or not, include those on the perfect crystal, and the semilocal search for the defect's structures."]}}